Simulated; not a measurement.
{"formula": "Lu4Os7Ge6", "space_group": "Im-3m", "property": "electric field gradients and quadrupole couplings", "method": {"name": "r²SCAN", "program": "dft", "known_error": "These runs use the DFT code's usual PAW data, as the ground state did."}, "notes": ["The gradients are for atoms at rest. Vzz is the tensor's principal value of largest size. A coupling is the size of eQVzz/h, for the isotope's tabulated quadrupole moment Q (Stone, IAEA, INDC(NDS)-0833, 2021). A site's number counts its element's sites in the structure's order.", "Spin–orbit coupling is left out, which can move the gradients at and beside Lu and Os. In our tests it moved some heavy elements' by next to nothing, and Bi's in Bi₂Se₃ by over half.", "The gradients are those of the magnetic state, whose order, uneven filling of the orbitals or slight distortion can give a site a gradient or an asymmetry that the structure's symmetry forbids. Where it makes a site's atoms differ, the largest is given. An NQR line leaves out the hyperfine field of that order, which would split it."], "caution": "Some of these results are doubtful; see the notes after them.", "values": {"sites": {"Lu": {"Vzz_1e21_V_per_m2": 33.7, "asymmetry": 0.0, "isotope": "175Lu", "quadrupole_coupling_size_MHz": 2846, "highest_NQR_line_MHz": 610}, "Os1": {"Vzz_1e21_V_per_m2": 0.0}, "Os2": {"Vzz_1e21_V_per_m2": 0.54, "asymmetry": 0.0, "Vzz_axis": "along ⟨100⟩", "isotope": "189Os", "quadrupole_coupling_size_MHz": 11.2, "highest_NQR_line_MHz": 5.6}, "Ge": {"Vzz_1e21_V_per_m2": -1.35, "asymmetry": 0.0, "isotope": "73Ge", "quadrupole_coupling_size_MHz": 6.38, "highest_NQR_line_MHz": 1.06}}}, "structure": {"cell": {"a": 8.252}, "sites": [["Lu", "8c", 0.25, 0.25, 0.25], ["Os", "2a", 0, 0, 0], ["Os", "12d", 0.25, 0, 0.5], ["Ge", "12e", 0.3096, 0, 0]], "relaxed_in": "r²SCAN", "starting_structure": "a calculated one from the Materials Project"}, "ground_state": {"method": "r²SCAN", "program": "dft", "energy_above_hull_meV_per_atom": 16, "magnetic_order": "ferromagnetic", "kind_of_order_is_decided_in_this_method": false}, "notes_on_the_results": {"notes": ["By Löwdin's projections in the DFT code, Os2's d orbitals hold 7.06 electrons, and dxy + dx²−y² − (dxz + dyz)/2 − dz² is +0.26, with z along the axis of Vzz. These counts move charge from anions to cations, so they compare only between sites with like neighbours, and to about 0.03 electron. A positive imbalance makes Vzz more positive, but uneven p orbitals, which aren't counted, often outweigh it.", "At Lu and Ge, a coarser mesh of k-points may change the gradient by up to a quarter, or by 0.04 × 10²¹ V/m² where it is small.", "We haven't compared a gradient at Os2 with measurement, so the known error doesn't cover it.", "The remaining notes are on the crystal's structure and ground state.", "The magnetic order is undecided, since the lowest states are too close to rank with confidence. DFT often gives a metal weak moments that the real one lacks, so this one's may not be real.", "The moments vanish in a run with spin–orbit coupling, so the magnetic order that is given may exist only without it."]}, "run_times": {"this_property": ["r²SCAN single point with electric field gradients (17 atoms, 9×9×9 k-mesh, spin-polarised): 2.8 min on 4 vCPUs (Intel Xeon).", "r²SCAN single point with electric field gradients on a coarser k-mesh as a check (17 atoms, 7×7×7 k-mesh, spin-polarised): 2.6 min on 4 vCPUs (Intel Xeon).", "r²SCAN single point (17 atoms, 7×7×7 k-mesh, spin-polarised): 46 s on 16 vCPUs (AMD EPYC).", "Together these used 34 vCPU-minutes."]}}